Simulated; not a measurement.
{"formula": "CuPd2PtO6", "space_group": "Cmmm", "property": "magnetic ordering temperature, exchange couplings and magnons", "method": {"name": "r²SCAN linear response, with a classical Monte Carlo", "program": "The DFT code and UppASD 6.0.2", "known_error": "Our tests had too few crystals with such spins to give its error, but a weak ferromagnet's temperature can be over ten times too high."}, "notes": ["These values belong to the calculated collinear order, which may well not be the real one, and another order would have others.", "The spins are turned slightly, with all the electrons free to relax, and the energy is mapped on E = −Σ J e·e over pairs of unit vectors, so a positive J favours parallel spins.", "The response is on a k-mesh of 1,024 points, with 112 empty bands and a smearing of 0.1 eV.", "The response leaves out the U with which the crystal was relaxed.", "The model leaves out anisotropy, which can hold a collinear order against a small gain.", "The Curie–Weiss temperature is much rougher than an ordering temperature, and can have the wrong sign where couplings compete.", "A coupling's neighbours are the number of such pairs that an atom of its first site has, on average.", "An element's sites are numbered as they come in the structure.", "The values leave out spin–orbit coupling.", "The remaining notes are on the crystal's structure and ground state.", "r²SCAN+U can choose the wrong magnetic order, or give one to a crystal that really has none."], "caution": "Some of these results are doubtful; see the notes after them.", "structure": {"cell": {"a": 7.21, "b": 9.933, "c": 3.08}, "sites": [["Cu", "2a", 0, 0, 0], ["Pd", "4f", 0.25, 0.25, 0.5], ["Pt", "2b", 0.5, 0, 0], ["O", "4j", 0, 0.1449, 0.5], ["O", "8p", 0.2037, 0.3727, 0]], "relaxed_in": "r²SCAN+U (U = 3 eV on Cu)", "starting_structure": "a calculated one from the Open Quantum Materials Database"}, "values": {"curie_temperature_K": null, "mean_field_temperature_K": null, "curie_weiss_temperature_K": 52, "model_keeps_the_order": false, "magnon_bandwidth_meV": null, "mean_spins_with_what_they_induce_μB": {"Cu": 0.89}, "chief_couplings": [{"pair": "Cu–Cu", "distance_Å": 3.08, "neighbours": 2, "J_meV": 3.88}, {"pair": "Cu–Cu", "distance_Å": 6.14, "neighbours": 4, "J_meV": 1.37}, {"pair": "Cu–Cu", "distance_Å": 6.16, "neighbours": 2, "J_meV": -2.97}, {"pair": "Cu–Cu", "distance_Å": 7.21, "neighbours": 2, "J_meV": 1.27}, {"pair": "Cu–Cu", "distance_Å": 7.84, "neighbours": 4, "J_meV": 0.71}, {"pair": "Cu–Cu", "distance_Å": 8.7, "neighbours": 8, "J_meV": 0.14}]}, "ground_state": {"method": "r²SCAN+U", "program": "dft", "energy_above_hull_meV_per_atom": 31, "magnetic_order": "ferromagnetic", "kind_of_order_is_decided_in_this_method": false}, "notes_on_the_results": {"notes": ["An oxide or a halide without a gap is often a false metal, whose couplings can be far from the real crystal's.", "In this calculation it is a metal. The moment on O1 (0.15 μB) counts as induced, and not as a spin.", "All of one atom's couplings add up to: Cu +13.5 meV. The model fades them out between 7 and 14 Å, and each sum is of the faded ones, though the chief couplings are given whole.", "Cooled in UppASD, the model ends in a spiral with a period of about 18 Å, 1.1 meV per spin below this order. That gain is 13.8% of the cooled state's energy. In that state the Cu–Cu pairs at 3.08 Å that are parallel in this order have a mean cosine of +0.50, and the Cu–Cu pairs at 6.16 Å that are parallel in this order have a mean cosine of −0.50.", "In a classical Monte Carlo (UppASD) the cooled state orders at 39 K, against 60 K in mean field. Since that state isn't the collinear order that was calculated, neither of its temperatures is given as a value. Couplings from small turns may not hold so far from the calculated order, so they suggest only that turning some spins would lower it. Moments this small change their size as they turn, which the model leaves out, so the temperatures may be wrong by a factor of two or more.", "The remaining notes are on the crystal's structure and ground state.", "The magnetic order is undecided, since the lowest states are too close to rank with confidence.", "The crystal comes out as a metal with its U, which suits insulators: a U favours moments, and an order of charges or orbitals that would open a gap can be missed."]}, "run_times": {"this_property": ["r²SCAN single point (10 atoms, 144 k-points, spin-polarised, light settings): 20 s on 4 vCPUs (AMD EPYC).", "r²SCAN single point with exchange couplings (10 atoms, 1,024 k-points, spin-polarised): 17 min on 16 vCPUs (AMD EPYC).", "UppASD, classical Heisenberg Monte Carlo temperature scan with the model's ground state (1 spin and 56 couplings per cell, supercells of some thousands of spins): 39 s on 16 vCPUs (AMD EPYC).", "Together these used 4.7 vCPU-hours."]}}